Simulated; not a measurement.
{"material": "VSb₂ on 3C-SiC(110)", "family": "contacts to silicon carbide", "design": {"semiconductor": "3C-SiC", "face": "(110)", "contact": "VSb2"}, "name": "VSb₂ on 3C-SiC(110)", "semiconductor": "3C-SiC", "semiconductor_face": "(110)", "contact": "VSb2", "contact_structure": "relaxed from COD 8100157", "contact_space_group": "I4/mcm", "spin": "none, so any magnetic order is left out", "terminating_element": null, "segregated_element": null, "method": "Periodic cells of alternating semiconductor and contact, each with two interfaces and its own orientation of the contact, which takes the strain. The learned potential PET-MAD chose each cell's endings and arrangement. Our DFT code then relaxed all but the semiconductor's middle in r²SCAN (PAW, 480 eV). A barrier joins r²SCAN's Fermi level to the bulk's HSE06 band edges through the electrostatic potential in that middle, with spin–orbit coupling in the valence edge. It and the interface energy are means of the cell's two interfaces. The interface energy is against the bulk semiconductor and the strained contact, whose strain energy is the learned potential's, at the chemical potentials given, which are in the middle of any range that is left free, and against the pure element for any added atoms. That with no reservoir has each cell at the potentials that favour it least, of those that the two crystals allow. A relaxation has settled once its forces are under 0.12 eV/Å and the next step promises under 0.03 eV, or once they are under 0.35 eV/Å and two steps have gained under 0.03 eV.", "check_against_measurements": {"summary": "This method failed its comparison with measurements on such contacts. Against 8 published barriers of cleanly laid or reacted contacts on bare 6H-SiC, it was 0.39 eV off (root mean square), and 0.18 eV too high on average. Seven more, on oxygen-covered 3C-SiC, were 0.71 eV too low. Over all 15, the difference between two contacts was 0.51 eV off, which is worse than the 0.41 eV of predicting none, and had the right sign in only 12 of 23 pairs that differ by 0.2 eV or more. Most compounds, and interface energies, are unchecked. The calculated gaps are 0.11 to 0.14 eV under the measured ones in Hara's thesis (Kyoto University). So these values are this method's, and aren't known to be a real contact's.", "properties": {}}, "notes": ["with one cell, the barrier is that of the arrangement found, and another search could give a different one", "every interface is clean and at 0 K; the search lets the outer 3 to 4 Å of each crystal mix, which for a reactive metal can take up most or all of the contact, as that may be only 11 Å thick", "the search is short and can miss the lowest arrangement, and the barriers have no image lowering or band bending", "the k-mesh is shifted to leave out the zone's centre, so states at a band's very edge aren't sampled; a negative barrier means that the Fermi level lies in the band, and its size is rough", "VASP supplied the band edges' small steps from the k-mesh to the true extrema, and the spin–orbit shift"], "electron_barrier_eV": 0.29, "hole_barrier_eV": 1.94, "hse06_band_gap_eV": 2.22, "interface_energy_J_per_m2": 1.85, "interface_energy_with_no_reservoir_J_per_m2": 1.91, "values_are": "means over the cells", "cells_without_a_result": 0, "barrier_standard_error_eV": 0.27, "barrier_standard_error_is": "from the 0.27 eV by which such a contact's cells usually scatter", "chemical_potentials_against_the_elements_eV": {"Si": -0.36, "C": -0.36, "V": -0.09, "Sb": -0.04}, "cells": [{"contact_face": "(101)", "contact_strains_percent": [1.1, -6.3], "area_angstrom2": 26.8, "formula": "C26Sb13Si26V9", "electron_barrier_eV": 0.29, "hole_barrier_eV": 1.94, "interface_energy_J_per_m2": 1.85, "k_mesh": [6, 6, 1], "largest_force_eV_per_angstrom": 0.062, "relaxation_settled": true, "thickest_mixed_layer_angstrom": 0.0, "contact_atoms": 22, "contact_atoms_over_3.6_angstrom_from_the_semiconductors": 15, "structure_from_the_learned_potential": {"lattice_angstrom": [[3.079, 4.354, 0.0], [-3.079, 4.354, 0.0], [0.298, 2.852, 35.544]], "species": ["Sb", "V", "Sb", "Sb", "V", "Sb", "Si", "C", "C", "Si", "C", "Si", "C", "Si", "Si", "C", "Si", "C", "Si", "C", "Si", "C", "Si", "C", "Si", "C", "Si", "C", "Si", "C", "Si", "C", "Si", "C", "Si", "C", "Si", "C", "Si", "C", "Si", "C", "Si", "C", "Si", "C", "Si", "Si", "C", "C", "C", "C", "Si", "Si", "Si", "Si", "C", "C", "V", "V", "V", "Sb", "Sb", "V", "Sb", "Sb", "V", "Sb", "Sb", "V", "Sb", "Sb", "V", "Sb"], "cartesian_positions_angstrom": [[1.023, 3.508, -13.072], [0.074, 0.854, -12.704], [1.027, 6.953, -12.199], [-0.95, 5.364, -10.881], [0.085, 2.83, -10.513], [2.218, 4.535, -10.131], [-1.539, 2.252, -8.429], [-0.022, 7.632, -8.437], [0.005, 3.224, -8.44], [1.539, 2.206, -8.385], [1.527, 5.444, -6.938], [0.009, 4.34, -6.955], [-1.532, 5.408, -6.931], [-0.006, 0.011, -6.913], [-1.538, 6.53, -5.381], [-0.003, 7.62, -5.389], [-1.541, 2.182, -5.382], [0.003, 3.263, -5.398], [-3.079, 4.354, -3.848], [-1.539, 5.442, -3.848], [0.0, 4.354, -3.848], [1.539, 5.442, -3.848], [-1.539, 6.531, -2.309], [0.0, 7.619, -2.309], [-1.539, 2.177, -2.309], [0.0, 3.265, -2.309], [-3.079, 4.354, -0.77], [-1.539, 5.442, -0.77], [0.0, 4.354, -0.77], [1.539, 5.442, -0.77], [-1.539, 6.531, 0.77], [0.0, 7.619, 0.77], [-1.539, 2.177, 0.77], [0.0, 3.265, 0.77], [-3.079, 4.354, 2.309], [-1.539, 5.442, 2.309], [0.0, 4.354, 2.309], [1.539, 5.442, 2.309], [-1.539, 6.531, 3.848], [0.0, 7.619, 3.848], [-1.539, 2.177, 3.848], [0.0, 3.265, 3.848], [-3.074, 4.35, 5.387], [-1.541, 5.446, 5.393], [-0.004, 4.354, 5.389], [1.542, 5.434, 5.388], [1.535, 2.192, 6.921], [-1.535, 2.163, 6.918], [0.012, 7.61, 6.933], [-0.011, 3.27, 6.945], [1.551, 5.372, 8.45], [-1.55, 5.468, 8.47], [-3.053, 4.336, 8.479], [-0.022, 4.36, 8.494], [-1.53, 2.14, 9.917], [1.528, 2.276, 9.979], [0.089, 7.598, 9.981], [-0.082, 3.292, 10.028], [-1.546, 4.425, 11.402], [-0.106, 6.624, 11.921], [0.224, 3.001, 12.148], [2.049, 4.922, 12.186], [-1.76, 3.314, 13.944], [0.328, 4.975, 14.233], [1.367, 2.297, 14.514], [2.483, 5.085, 15.926], [0.365, 6.822, 16.399], [-0.587, 4.196, 16.809], [1.334, 2.62, 18.144], [-2.712, 4.333, 18.533], [1.341, 6.047, 18.94], [-0.605, 4.501, 20.311], [0.368, 1.865, 20.722], [-0.591, 7.928, 21.119]]}, "structure_relaxed_in_r2scan": {"lattice_angstrom": [[3.079, 4.354, 0.0], [-3.079, 4.354, 0.0], [0.409, 2.83, 35.499]], "species": ["Sb", "V", "Sb", "Sb", "V", "Sb", "Si", "C", "C", "Si", "C", "Si", "C", "Si", "Si", "C", "Si", "C", "Si", "C", "Si", "C", "Si", "C", "Si", "C", "Si", "C", "Si", "C", "Si", "C", "Si", "C", "Si", "C", "Si", "C", "Si", "C", "Si", "C", "Si", "C", "Si", "C", "Si", "Si", "C", "C", "C", "C", "Si", "Si", "Si", "Si", "C", "C", "V", "V", "V", "Sb", "Sb", "V", "Sb", "Sb", "V", "Sb", "Sb", "V", "Sb", "Sb", "V", "Sb"], "cartesian_positions_angstrom": [[1.014, 3.438, -13.076], [0.081, 0.8, -12.663], [1.004, 6.89, -12.167], [-0.977, 5.287, -10.842], [0.107, 2.78, -10.493], [2.192, 4.489, -10.133], [-1.521, 2.268, -8.451], [-0.016, 7.629, -8.438], [0.029, 3.224, -8.399], [1.54, 2.2, -8.369], [1.53, 5.45, -6.938], [0.014, 4.342, -6.949], [-1.53, 5.404, -6.912], [-0.006, 0.011, -6.914], [-1.539, 6.532, -5.382], [-0.002, 7.62, -5.385], [-1.537, 2.183, -5.39], [0.005, 3.264, -5.387], [-3.079, 4.354, -3.848], [-1.539, 5.442, -3.848], [0.0, 4.354, -3.848], [1.539, 5.442, -3.848], [-1.539, 6.531, -2.309], [0.0, 7.619, -2.309], [-1.539, 2.177, -2.309], [0.0, 3.265, -2.309], [-3.079, 4.354, -0.77], [-1.539, 5.442, -0.77], [0.0, 4.354, -0.77], [1.539, 5.442, -0.77], [-1.539, 6.531, 0.77], [0.0, 7.619, 0.77], [-1.539, 2.177, 0.77], [0.0, 3.265, 0.77], [-3.079, 4.354, 2.309], [-1.539, 5.442, 2.309], [0.0, 4.354, 2.309], [1.539, 5.442, 2.309], [-1.539, 6.531, 3.848], [0.0, 7.619, 3.848], [-1.539, 2.177, 3.848], [0.0, 3.265, 3.848], [-3.078, 4.352, 5.389], [-1.542, 5.445, 5.385], [-0.005, 4.352, 5.394], [1.538, 5.437, 5.39], [1.536, 2.193, 6.917], [-1.54, 2.169, 6.926], [0.006, 7.617, 6.931], [-0.011, 3.271, 6.944], [1.553, 5.384, 8.454], [-1.546, 5.469, 8.458], [-3.049, 4.34, 8.485], [-0.016, 4.366, 8.497], [-1.521, 2.161, 9.92], [1.535, 2.289, 9.958], [0.101, 7.626, 10.002], [-0.074, 3.298, 10.028], [-1.481, 4.473, 11.456], [-0.165, 6.588, 11.895], [0.358, 2.999, 12.144], [2.109, 4.95, 12.192], [-1.693, 3.281, 13.894], [0.406, 4.955, 14.206], [1.45, 2.32, 14.545], [2.581, 5.084, 15.912], [0.465, 6.793, 16.395], [-0.48, 4.175, 16.789], [1.42, 2.574, 18.14], [-2.615, 4.282, 18.518], [1.424, 6.005, 18.914], [-0.485, 4.422, 20.309], [0.473, 1.779, 20.68], [-0.492, 7.842, 21.107]]}}], "notes_on_the_results": {"notes": ["the search could add or remove atoms at the chemical potentials given, as if from a reservoir, and the interface energy includes what that gained; had the two crystals been their only source, with pure elements left over, the same cells would give 1.91 J/m², or less if those elements reacted in turn"]}, "run_times": ["structure search with the learned potential PET-MAD (74 atoms): 341 s on 16 vCPUs (Intel Xeon).", "r²SCAN relaxation in our DFT code (74 atoms): 157 s on 16 vCPUs (Intel Xeon).", "r²SCAN single point in our DFT code (74 atoms): 396 s on 16 vCPUs (Intel Xeon)."]}